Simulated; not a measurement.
{"formula": "C8H7BrO4", "space_group": "P2_1/c", "property": "spin–orbit splittings at the band edges", "method": {"name": "r²SCAN with spin–orbit coupling", "program": "dft", "known_error": "In our tests on 11 semiconductors with no atom heavier than tellurium, r²SCAN's split-off energies were typically 5% under the measured ones (in Carrier and Wei, arXiv:cond-mat/0403409), while its gaps are usually too narrow, and its spin splittings have had only one test against measurement (Sakano et al., arXiv:1205.3005)."}, "notes": ["The bands, and so the gap, were made self-consistent with spin–orbit coupling, with no atom moved.", "The crystal has an inversion, which with time reversal keeps every level twofold, so no band's spins are split.", "The remaining notes are on the crystal's structure and ground state.", "In a crystal of molecules, the gap in r²SCAN+rVV10 was typically 35 to 45% narrower than by G₀W₀ in our tests."], "structure": {"cell": {"a": 3.829, "b": 21.918, "c": 10.025, "beta": 99.56}, "sites": [["C", "4e", 0.0439, 0.155, 0.1054], ["C", "4e", 0.0578, 0.0972, 0.1778], ["C", "4e", 0.1092, 0.5685, 0.9041], ["C", "4e", 0.12, 0.5457, 0.3639], ["C", "4e", 0.1198, 0.0119, 0.7902], ["C", "4e", 0.1542, 0.6666, 0.5314], ["C", "4e", 0.2544, 0.1935, 0.1883], ["C", "4e", 0.42, 0.1608, 0.3094], ["H", "4e", 0.0017, 0.6498, 0.6071], ["H", "4e", 0.1503, 0.0807, 0.5733], ["H", "4e", 0.1994, 0.7153, 0.548], ["H", "4e", 0.2066, 0.6048, 0.8456], ["H", "4e", 0.2888, 0.5467, 0.4622], ["H", "4e", 0.2918, 0.5601, 0.9972], ["H", "4e", 0.4052, 0.6422, 0.5494], ["O", "4e", 0.0914, 0.5121, 0.8299], ["O", "4e", 0.2799, 0.1021, 0.2996], ["O", "4e", 0.2993, 0.0556, 0.8355], ["O", "4e", 0.3578, 0.6756, 0.0974], ["Br", "4e", 0.3515, 0.2254, 0.6603]], "relaxed_in": "r²SCAN+rVV10", "starting_structure": "a measured one from the Crystallography Open Database"}, "values": {"r²SCAN_gap_without_the_coupling_eV": 2.23, "r²SCAN_gap_with_the_coupling_eV": 2.22, "valence_top_at": "Γ", "conduction_bottom_at": "Γ", "valence_spin_splitting_meV": 0, "valence_spin_splitting_coefficient_α_eV_Å": 0, "conduction_spin_splitting_meV": 0, "conduction_spin_splitting_coefficient_α_eV_Å": 0}, "ground_state": {"method": "r²SCAN+rVV10", "program": "dft", "energy_above_hull_meV_per_atom": 276, "magnetic_order": "none"}, "notes_on_the_results": {"notes": ["Without the coupling, neither edge is a threefold level that lies clear of the other bands, so no split-off energy is given.", "The remaining notes are on the crystal's structure and ground state.", "Its volume ends 5% smaller than in the measured structure from which it began. The calculation leaves out thermal and zero-point expansion."]}, "run_times": {"this_property": ["r²SCAN single point, 2 runs (80 atoms): 6 s (12 k-points) and 12 s (48 k-points) on 16 vCPUs (AMD EPYC).", "r²SCAN single point with band energies, 2 runs (80 atoms, 12 k-points): 6 s (bands at 5 k-points) and 19 s (bands at 67 k-points) on 16 vCPUs (AMD EPYC).", "r²SCAN+SOC single point with band energies (80 atoms, 12 k-points, with a search for the band edges over many further k-points): 31 s on 16 vCPUs (AMD EPYC).", "Together these used 20 vCPU-minutes."]}}